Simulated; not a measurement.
{"film": "amorphous In–Ti oxide (In:Ti = 5:1)", "defect": "an oxygen vacancy", "series": "Oxygen vacancies in amorphous In–Ti oxide (In:Ti = 5:1), from site to site", "method": "Plane-wave PAW DFT in our DFT code, at the one k-point (¼, ¼, ¼) and at the film's own fixed lattice. r²SCAN found the structures, with the middle of a smooth cutoff at 330 eV in the searches and then at 540 eV. HSE06, DD-PBE0 and HISS are single points at those structures, at 510 eV. DD-PBE0 has 1/ε∞ = 0.24 of exact exchange, by the film's calculated ε∞, and HISS is a double range-separated hybrid. An even number of electrons was relaxed without spin, and then tested for a lower magnetic state in r²SCAN, but in the hybrids' single points only at saddles with a narrow gap, and where Ti has about a fifth or more of r²SCAN's highest filled level. \"HSE06, relaxed\" is no single point, but has each structure converged again in HSE06. At each charge DFT relaxed starting structures about the site, and for a full shell that stayed there a learned potential proposed more. The lowest form at the site was taken, which needn't be the lowest in the cell. Where hops were searched, it then settled, step by step, into any lower minimum that it reaches with its electrons kept, either over less than 0.2 eV or, if that minimum is no hop away, by a way no higher than its lowest hop. Values are for the settled form unless they say otherwise. No search was made for single electrons on one or two Ti ions, which r²SCAN may not hold. A vacancy lies at that O site of the perfect film which is left over when all O are matched to those by the least movement, so it can move while trapped electrons stay on some of the same metals. An ionised one often settles at another site, and its main level then includes that move. Annealing, which wasn't done, would let an ionised one find lower sites and the glass close up further about it, and so raise its levels. Where no other start held two electrons, some moved metals or an O by 1 to 3 Å to make room for them, and how fast such a form arises is unknown. A formation energy has the Fermi level at the conduction edge, counts O from ½O₂ and H from ½H₂ at rest, and has Kumagai and Oba's correction for a charge's images. A level (q/q′) is the Fermi level at which those charges tie. Levels are counted from the same method's conduction edge in the perfect cell, with its atoms at rest, so a negative one is in the gap and a positive one in the band. That edge is at Γ, from a 2×2×2 mesh. Electrons that spread over more than a quarter of the atoms are the band's, and give no value. Atoms' shares and charges, lengths and harmonic wavenumbers are r²SCAN's. A free energy adds the ideal gas and three modes for each atom that comes or goes, and no other change in the film's vibrations or edges. To see whether the glass itself had relaxed, each full shell's form was undone, with any missing O put back in the best of up to 25 holes. A form one hop away wasn't, and may include such a gain. It's the end of one of the lowest few hops, and others may end lower. A metal counts as bonded to O and to H within 2.65 and 2.45 Å for In and 2.55 and 2.3 Å for Ti. A bond to O is broken or made if it passes that by 0.15 Å on both sides. Coordinates are in Å from the O, the vacant site, the H or the middle of two H.", "film's_making": "The film is modelled by 6 cubic and periodic cells of 155 atoms, with no surface and no hydrogen of their own. They're fully oxidised (In at +3, Ti at +4), so no cation dopes them, and they have no carriers. A learned potential cooled each from a melt, at 30 K/ps from 1,900 to 700 K, at no pressure. Its cations began mixed at random, and cells so small can't show whether they would separate. 1 more of this film's cells was dropped for beginning to crystallise. r²SCAN relaxed the cells to zero pressure, though a cube keeps a shear stress, mostly of 1 to 2 GPa, and aged them: it put a vacancy (neutral, and +2) or a proton at each O, or a hydride beside each metal atom, relaxed, undid that and relaxed again, and kept forms that were over 0.04 eV lower with no O–O or metal–metal bond. A wider search can still find lower ones. A sputtered or ALD film isn't made so, and its structure may differ.", "known_errors": "A random sample of defects was repeated, across some tens of amorphous oxides of In or Sn with various other cations. At the same structures, 34 r²SCAN levels differed in VASP by 0.03 eV, and 70 formation energies by 0.05 (root mean squares; 2 and 4% of the gap). From each method's conduction edge, 136 levels lay on average 0.53 eV higher in r²SCAN than in the RPA with G₀W₀'s edge, and 0.38 higher in HSE06 (20 and 14% of G₀W₀'s gap). DD-PBE0's and HISS's differed from the RPA's by 2 and 4% of it (root mean squares), though their gaps are 19 and 23% wider. None of those was a one-electron level, or that of a hydroxyl's own search. The following tests are of the same methods in amorphous In–Ga–Zn oxides, and not in this film. At 34 sites r²SCAN's search was repeated with twice the effort and another seed. Of their 60 forms, 49 kept their energy within 0.05 eV. Seven came out lower, by up to 0.4 eV (about 30% of r²SCAN's gap), and four higher, by up to 0.75. Forms in five compositions were relaxed again in cells eight times as large, in r²SCAN at the lower cutoff and with no new search. Some bare vacancies then gave their electrons to the band, and fell by 0.4 to 1.5 eV (30% of r²SCAN's gap or more), so the small cell can hold forms that a film wouldn't. They were all three neutral ones whose filled level lay within 0.3 eV of the conduction edge, three of 13 from there to 0.7, and seven of nine at +1 within 0.6, but none of 13 deeper forms. With electrons kept at the defect, 39 levels moved by 0.05 eV (root mean square; 4% of that gap), and 81 formation energies by 0.06, but 20 others, in which more than five atoms move over 0.5 Å, by 0.18 (15%). Where the ionised vacancy barely stays at its site, how far it settles depends on the search. ", "lab_check": "Nothing that this method gives for defects in this film has been checked against measurements. Against six measured amorphous oxides with Sn or Mg, HSE06's gaps were on average 31% too narrow, and HISS's and DD-PBE0's 12 and 15% off (root mean squares). What follows is of the same method in oxides of In, Ga and Zn alone. We found no measured thermodynamic level or formation energy of this defect in an amorphous film, so those and their trends with composition are unchecked. In crystalline ZnO, each method makes the vacancy deep, with no stable +1 charge, as is observed. Its filled level's depth there was 32% (1.0 eV) less than its absorption peak's energy in HSE06, which misses our bar of 0.8 eV, and 9 to 11% less in DD-PBE0 and HISS. With no bar set, 53 neutral vacancies' filled levels in amorphous InGaZnO₄ were compared with the mean optical depths of states in two sorts of transistor, which were put down to vacancies only by comparison with DFT. On average HSE06's were 17 and 31% too shallow, DD-PBE0's 36 and 13% too deep, and HISS's within 15%. HSE06's gap of amorphous InGaZnO₄ is 21% under measured ones, and DD-PBE0's and HISS's are 8 to 9% over.", "cell": {"atoms": "In50 Ti10 O95", "side_Å": 12.55, "film's_density_g/cm³": 6.37}, "site": "cell 3, site 118 (InTi2), an O that was chosen at random, apart from its cell's others", "that_O_in_the_perfect_film": {"its_metals_(and_how_many_O_each_has)": "Ti at 1.88 Å (6 O), Ti at 2.03 Å (6 O), In at 2.35 Å (6 O)", "Bader_charge_e": -1.24, "electron's_potential_energy_over_the_mean_at_O_eV": -0.04, "atoms_within_3.5_Å_xyz": "O 0.00 0.00 0.00; Ti -1.72 -0.72 -0.16; Ti 0.69 -1.31 1.39; In 0.18 2.28 0.54; O -1.23 -0.47 -2.23; O -1.04 -1.87 1.58; O -2.45 0.37 1.10; O 0.87 0.02 2.62; O 2.69 -0.90 0.64; In 0.35 0.79 -2.78; O 0.43 2.47 -1.54; O 1.15 -2.79 -0.04; O 2.25 -0.05 -2.06; Ti 2.31 -1.75 -1.12; O 2.35 1.98 0.67; O -1.87 -2.54 -0.62; O -0.49 2.28 2.50"}, "cell's_gap_eV": {"r²SCAN": 1.79, "HSE06": 2.72, "DD-PBE0": 3.33, "HISS": 3.63, "HSE06, relaxed": 2.74}, "calculated_static_permittivity_in_the_correction": 18.1, "charges": [{"charge": "+2", "starting_structures": "29, of which 7 went to another place or bonding", "has_settled_at_another_O_site": {"its_metals_(and_how_many_O_each_has)": "Ti at 1.83 Å (6 O), Ti at 2.19 Å (6 O), In at 2.39 Å (6 O), In at 2.51 Å (6 O)", "Bader_charge_e": -1.21, "electron's_potential_energy_over_the_mean_at_O_eV": 0.05}, "from_the_chosen_site_Å": 2.66, "film's_change": {"furthest_move": "O by 2.62 Å", "move_over_0.5_Å": "4 O", "bonds_broken": "2 In–O", "bonds_made": "3 In–O"}, "atoms_within_3.5_Å_xyz": "O -0.51 -0.50 -1.74; O -0.94 0.78 1.55; Ti 1.99 0.75 -0.33; O 1.92 -0.75 0.85; Ti -0.77 1.27 -1.96; In -0.18 -0.91 2.43; O 1.01 1.89 -1.48; In -1.35 -2.17 -0.65; O -1.46 2.25 -0.64; O 2.26 -0.83 -1.66; O 2.04 1.90 1.08; O -2.91 -0.66 -0.16; O -0.93 -2.52 1.41; In -2.80 1.27 0.83; In 0.17 2.44 2.13", "formation_energy_eV": {"r²SCAN": 2.02, "HSE06": 2.01, "DD-PBE0": 2.58, "HISS": 3.0, "HSE06, relaxed": 2.04}, "of_which_the_images'_correction_in_r²SCAN_eV": 0.22, "formation_energy_at_the_chosen_site,_before_it_settles_eV": {"r²SCAN": 3.44, "HSE06": 3.47, "DD-PBE0": 4.05, "HISS": 4.52}}, {"charge": "+1", "starting_structures": "3, of which 3 gave electrons to the conduction band", "no_form": "r²SCAN found none here, and the hybrids weren't tried."}, {"charge": "0", "starting_structures": "38, of which 26 gave electrons to the conduction band", "trapped_electrons": {"of_the_highest_filled_level": "In with 3 O has 26% (and gains 0.83 e), Ti with 5 O has 17% (and gains 0.15 e), Ti with 5 O has 5% (and gains 0.09 e)", "closest_of_those_metals": "In–Ti at 3.13 Å, against 3.63 in the perfect film"}, "film's_change": {"furthest_move": "In by 0.54 Å", "move_over_0.5_Å": "1 In", "bonds_broken": "1 In–O"}, "atoms_within_3.5_Å_xyz": "In 0.04 1.76 0.51; Ti -1.80 -0.68 -0.17; Ti 0.84 -1.37 1.43; O -0.95 -1.60 1.30; O -1.10 -0.48 -2.08; O 0.89 0.05 2.59; O -2.51 0.45 1.04; O 2.63 -0.87 0.65; In 0.35 0.83 -2.84; O 2.20 -0.07 -2.02; O 0.48 2.49 -1.57; O 1.19 -2.81 -0.02; Ti 2.31 -1.79 -1.15; O 2.30 2.03 0.72; O -2.03 -2.55 -0.64; O -0.47 2.31 2.51", "trapped_electrons'_Kohn–Sham_level_eV": {"r²SCAN": -0.27, "HSE06": -0.71, "DD-PBE0": -1.31, "HISS": -1.15, "HSE06, relaxed": -0.86}, "formation_energy_eV": {"r²SCAN": 4.89, "HSE06": 4.57, "DD-PBE0": 4.58, "HISS": 4.99, "HSE06, relaxed": 4.55}}], "level_(+2/0)_from_the_conduction_edge_eV": {"r²SCAN": 1.44, "HSE06": 1.28, "DD-PBE0": 1.0, "HISS": 1.0, "HSE06, relaxed": 1.26}, "stable_charge_at_the_conduction_edge,_before_any_hop": {"r²SCAN": "+2", "HSE06": "+2", "DD-PBE0": "+2", "HISS": "+2", "HSE06, relaxed": "+2"}, "those_methods_agree_on_it": true, "levels_with_every_charge_at_the_chosen_site_eV": {"(+2/0)": {"r²SCAN": 0.73, "HSE06": 0.55, "DD-PBE0": 0.27, "HISS": 0.24}}, "repeats": [{"method": "Exact exchange with RPA correlation in our DFT code, on r²SCAN's orbitals, with a screening cutoff of 200 eV and at the same k-point and structures. The program warns of so coarse a mesh, but in one InGaZnO₄ cell a 2×2×2 one moved a level and two barriers by under 0.01 eV (about 1% of a barrier). The gap and the edge are G₀W₀'s, on r²SCAN, with a 2×2×2 mesh and a screening cutoff of 100 eV, and the images' correction is r²SCAN's.", "cell's_gap_eV": 2.87, "level_(+2/0)_from_the_conduction_edge_eV": 0.94}], "notes": ["At charge 0, in r²SCAN, the highest filled level lies over the conduction edge or within 0.3 eV of it, so in a larger cell the band may take its electrons.", "At charge 0, r²SCAN's search found a way under 0.2 eV high on which it gives electrons to the conduction band."], "note_on_the_runs": "A run of rough relaxations has up to four, with the time of all and the steps of the longest.", "run_times": ["rough r²SCAN relaxations of a search, in our DFT code, 31 runs (154 to 155 atoms): 96 to 3,640 s each on 4 vCPUs (AMD EPYC, Intel Xeon).", "relaxations with a learned potential, and not DFT, 2 runs (154 atoms): 4 to 8 s each on one shared H100.", "r²SCAN relaxation and single point, in our DFT code, 5 runs (154 to 155 atoms): 316 to 1,179 s each on 8 vCPUs (Intel Xeon).", "single points in HSE06, DD-PBE0, HISS, with the search for lower states, in our DFT code, 4 runs (154 to 155 atoms): 40 to 125 s each on one H100.", "HSE06 relaxation and single point, in our DFT code, 4 runs (154 to 155 atoms): 21 to 37 s each on one H100.", "the molecule O₂ in each method, in our DFT code (2 atoms): 331 s on 8 vCPUs (AMD EPYC 9755).", "r²SCAN force constants by finite differences, in our DFT code (155 atoms): 330 s on 8 vCPUs (Intel Xeon).", "single point with r²SCAN, then GW, in our DFT code (155 atoms): 39 s on one H100.", "single point with r²SCAN, then the RPA, in our DFT code, 2 runs (154 atoms): 82 to 84 s each on one H100.", "single points in r²SCAN, HSE06, DD-PBE0, HISS, with the search for lower states, in our DFT code (155 atoms): 117 s on one H100.", "single points in HSE06, with the search for lower states, in our DFT code (155 atoms): 35 s on one H100."]}